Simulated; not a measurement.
{"formula": "Zn2GeSiAs4", "space_group": "I-4", "property": "surface energy and band edges", "of": {"face": "(1 0 1)", "terminations": ["As, with Ge at 0.58 Å beneath it as cut", "Zn, with As at 0.67 Å and Zn at 1.26 Å beneath it as cut"]}, "method": {"name": "r²SCAN on a slab", "program": "dft"}, "notes": ["The cut breaks 8.6 Zn–As (2.45 Å) and 2.9 Ge–As (2.44 Å) bonds per nm², for the two new faces together.", "The slab's two sides differ, so its energy and stress are their means, and any pair of numbers is in the order of the terminations.", "The slab is bare and stoichiometric. A learned potential (PET-OMat) chose its cut."], "caution": "Some of these results are doubtful; see the notes after them.", "structure": {"cell": {"a": 5.64, "c": 11.061}, "sites": [["Zn", "2a", 0, 0, 0], ["Zn", "2c", 0, 0.5, 0.25], ["Ge", "2b", 0, 0, 0.5], ["Si", "2d", 0, 0.5, 0.75], ["As", "8g", 0.243, 0.2559, 0.6276]], "relaxed_in": "r²SCAN", "starting_structure": "a calculated one from the Open Quantum Materials Database", "slab": {"atoms": 32, "thickness_A": 20.1, "surface_cell": {"a": 5.64, "b": 6.82, "gamma": 114.4}}}, "values": {"mean_surface_energy_J_per_m2": null, "ionisation_energy_eV": null, "electron_affinity_eV": null}, "ground_state": {"method": "r²SCAN", "program": "dft", "energy_above_hull_meV_per_atom": 0, "magnetic_order": "none"}, "notes_on_the_results": {"notes": ["As cut, the slab has an electric field inside, from a polar cut or from charge that passes between its sides, and it wasn't relaxed. Another termination of this face needn't have one. Such a field tilts a slab's levels, and makes its energy depend on its thickness. So its figures are unreliable, and none is given as a value.", "The remaining notes are on the crystal's structure and ground state.", "At its size, the gap in r²SCAN is typically 20 to 40% too narrow, by our tests, and can be under half the real one."], "on_the_method": {"known_error": "None applies, since it gives no value."}}, "run_times": {"this_property": ["The learned potential PET-OMat, first guess at the structure, which DFT may not use (8 atoms): 10 s on 4 vCPUs (AMD EPYC).", "The learned potential PET-OMat, screening and relaxations of candidate slabs, 3 runs (at most 128 atoms): from 56 s (1 face) to 3.6 min (14 faces) on 16 vCPUs (AMD EPYC), summing to 5.7 min.", "r²SCAN single point, 29 runs: from 16 s (16 atoms, 112 k-points) to 2.8 min (64 atoms, 49 k-points, cell with vacuum) on 16 vCPUs (AMD EPYC), summing to 29 min.", "r²SCAN single point, 6 runs: from 11 s (8 atoms, 63 k-points) to 38 s (24 atoms, 9 k-points, cell with vacuum) on 4 vCPUs (AMD EPYC), summing to 1.9 min.", "r²SCAN relaxation in a fixed cell, 9 runs (cell with vacuum): from 23 s (24 atoms, 9 k-points, 6 steps) to 88 s (32 atoms, 42 k-points, 5 steps) on 16 vCPUs (AMD EPYC), summing to 8.9 min.", "r²SCAN single point with band energies, 3 runs (cell with vacuum): from 91 s (40 atoms, 25 k-points, bands at 20 k-points) to 3.2 min (64 atoms, 15 k-points, bands at 22 k-points) on 16 vCPUs (AMD EPYC), summing to 6.4 min.", "r²SCAN single point with band energies, 2 runs (8 atoms, bands at 1 k-point): 10 s (4×4×4 k-mesh) and 11 s (5×5×5 k-mesh) on 4 vCPUs (AMD EPYC).", "HSE06 single point with band energies (8 atoms, 5×5×5 k-mesh, bands at 2 k-points): 30 s on 16 vCPUs (AMD EPYC).", "HSE06 single point, 4 runs (cell with vacuum): from 10 min (24 atoms, 9 k-points) to 1.8 h (48 atoms, 9 k-points) on 16 vCPUs (AMD EPYC), summing to 2.6 h.", "Together these used 55 vCPU-hours.", "These runs were for 6 cuts of its faces together."]}}